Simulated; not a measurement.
{"material": "amorphous Ta₆₂Hf₂₀Ba₁₈ oxide", "family": "amorphous high-κ oxides", "design": {"base": "Ta", "second": "Ba", "second_percent": 18, "third": "Hf", "third_percent": 20, "fourth": null, "fourth_percent": 0, "nitrogen": 0}, "nominal_atomic_percent": {"Ba": 5.75, "Hf": 6.39, "O": 68.05, "Ta": 19.81}, "method": "One cell of this glass, which learned potentials quenched from the melt and DFT then relaxed. One cell's values scatter about the glass's. Springs kept the hot anions from pairing. So fast a quench leaves more disorder than a real glass has, and the composition may really crystallise or unmix. VASP then calculated the cells in r²SCAN+rVV10 at one k-point, without spin. A cell counts as relaxed if no force is over 0.15 eV/Å. A learned potential proposes how the ions follow a strain or a field, and directions in which it slides are pinned. That can leave one cell's modulus a fifth too high. The moduli are Voigt's averages, an upper bound. Neighbours are counted within 1.32 times the cation's usual distance to its three nearest anions, and their means are over the cations. The mean bond length averages each kind of bond's median. The formation energy is from the elements' crystals and molecules, whose runs had their own cutoff and k-meshes, with no correction. The electrons' responses are plain r²SCAN's. The spectrum is of independent electrons on a finer mesh, with the empty bands raised by HSE06's shift. Tauc's line is fitted where α is 30,000 to 200,000 per cm, and no gap is given where it ends well below the cells' lowest transitions. The index is at 633 nm, from ε∞ in a finite field, with that spectrum's dispersion.", "check_against_measurements": {"summary": "Against measurements on dense films and bulk glasses of oxides and oxynitrides, this method's mean error, and its root-mean-square error in a change, were: density 1% low and 5% (45 cases); Young's modulus 18% low and 21% (29 cases); index 1% high and 3% (34 cases); dielectric constant κ 3% low and 37% (76 cases); Tauc gap 13% low and 23% (31 cases, and 1 with no value). Over amorphous materials of all sorts, they were 1% high and 2% for 50 bond lengths, and 1% high and 13% for 53 coordination numbers. No formation energy or thermal conductivity was compared.", "properties": {"density": {"bar": "met", "least_change_taken_as_resolved": "12%"}, "Young's modulus": {"bar": "missed, with an error in a change of 21% (23% among films), against a bar of 11% and 64% for predicting no change", "least_change_taken_as_resolved": "26%"}, "refractive index": {"bar": "missed, with an error in a change of 4.1% among films, against a bar of 3.5% and 19% for predicting no change", "least_change_taken_as_resolved": "7%"}, "dielectric constant κ": {"bar": "missed, with an error in a change of 37% (45% among films), against a bar of 15% and 90% for predicting no change", "least_change_taken_as_resolved": "57%"}, "Tauc gap": {"bar": "missed, with an error in a change of 23%, against a bar of 9% and 39% for predicting no change", "least_change_taken_as_resolved": "26%"}, "mean bond length": {"bar": "missed, with an error in a change of 2.7% among films, against a bar of 2% and 22% for predicting no change", "least_change_taken_as_resolved": "4%"}, "mean coordination number": {"bar": "missed, with an error in a change of 13% (15% among films), against a bar of 10% and 69% for predicting no change", "least_change_taken_as_resolved": "17%"}}}, "atoms_in_the_cell": {"Ba": 6, "Hf": 6, "O": 68, "Ta": 20}, "density_g_per_cm3": 7.156, "mean_coordination": 5.969, "mean_bond_length_angstrom": 2.19, "formation_energy_ev_per_atom": -3.213, "failures": ["It gave no elastic constants. They came out unstable, which this method's noise can cause."], "structure_from_the_learned_potential": {"cubic_cell_side_angstrom": 11.561, "positions_angstrom": {"Ba": [[0.144, 8.498, 3.04], [0.339, 3.676, 2.76], [1.481, 5.286, 7.238], [4.24, 9.877, 0.73], [4.229, 1.414, 8.172], [8.35, 8.587, 11.133]], "Hf": [[9.041, 3.093, 8.937], [5.061, 7.068, 9.251], [0.424, 2.081, 10.049], [8.21, 11.255, 4.448], [3.03, 5.854, 0.495], [5.396, 0.975, 3.145]], "O": [[3.812, 3.577, 6.352], [6.089, 8.721, 8.987], [0.187, 1.747, 5.547], [10.806, 9.447, 9.546], [8.567, 11.233, 2.474], [2.041, 7.287, 4.83], [10.573, 6.557, 7.488], [10.504, 10.004, 1.061], [3.961, 10.902, 3.284], [7.307, 6.844, 3.548], [1.168, 5.673, 11.333], [9.414, 4.224, 5.228], [7.368, 2.282, 9.856], [2.498, 4.635, 4.063], [6.64, 3.638, 0.486], [5.918, 11.257, 7.508], [8.635, 4.783, 8.092], [2.229, 1.844, 3.998], [6.305, 10.591, 3.961], [5.589, 3.771, 8.362], [5.638, 11.117, 10.509], [10.411, 6.337, 3.484], [4.592, 5.821, 5.135], [7.014, 1.49, 4.384], [0.156, 3.155, 0.174], [10.162, 4.945, 1.259], [11.124, 0.98, 2.423], [4.373, 1.215, 5.083], [8.981, 2.174, 1.169], [10.439, 1.691, 8.472], [10.88, 11.147, 7.167], [6.659, 4.081, 5.692], [8.225, 2.294, 7.103], [4.001, 6.024, 7.892], [3.602, 9.945, 5.651], [6.047, 8.731, 6.205], [8.478, 10.788, 8.783], [8.67, 8.019, 8.51], [6.319, 0.764, 1.405], [9.021, 4.142, 10.751], [1.424, 2.571, 8.153], [8.161, 4.24, 3.015], [1.223, 7.294, 8.847], [6.527, 6.311, 7.451], [2.316, 0.368, 6.616], [3.855, 1.269, 1.593], [7.65, 6.048, 0.942], [3.888, 7.297, 10.866], [6.253, 8.465, 1.174], [10.176, 10.451, 4.334], [4.663, 5.881, 1.931], [8.124, 10.221, 6.132], [8.662, 6.881, 5.646], [2.302, 1.768, 10.772], [11.1, 3.947, 9.376], [1.184, 10.898, 4.162], [5.035, 2.103, 10.725], [8.275, 11.312, 11.388], [2.642, 3.926, 1.338], [10.582, 0.677, 10.772], [9.42, 1.37, 4.691], [6.284, 5.782, 10.13], [10.379, 6.698, 10.464], [4.121, 4.369, 10.89], [0.825, 0.207, 9.067], [4.939, 3.003, 3.312], [2.291, 6.901, 2.124], [4.603, 7.997, 3.555]], "Ta": [[3.561, 3.083, 4.516], [7.054, 9.914, 7.671], [3.494, 2.563, 0.352], [5.909, 3.928, 10.254], [2.879, 11.529, 4.761], [8.078, 2.832, 5.397], [6.333, 6.8, 1.952], [3.241, 6.483, 3.79], [8.494, 6.514, 7.444], [11.023, 4.862, 11.111], [8.843, 5.739, 4.107], [10.325, 11.19, 8.99], [5.256, 5.015, 6.728], [8.423, 3.926, 1.099], [5.127, 9.334, 4.767], [11.04, 7.618, 8.981], [9.754, 0.111, 1.096], [6.723, 0.833, 11.149], [11.12, 0.472, 4.214], [0.696, 1.06, 7.278]]}}, "structure_relaxed_by_dft": {"cubic_cell_side_angstrom": 11.528, "positions_angstrom": {"Ba": [[0.16, 8.534, 3.121], [0.277, 3.773, 2.706], [1.425, 5.227, 7.342], [4.111, 9.901, 0.601], [4.24, 1.415, 8.126], [8.193, 8.594, 11.041]], "Hf": [[9.029, 3.071, 8.85], [5.056, 7.027, 9.168], [0.447, 2.065, 10.068], [8.266, 11.319, 4.441], [3.004, 5.814, 0.446], [5.397, 0.945, 3.15]], "O": [[3.785, 3.549, 6.31], [6.068, 8.693, 8.922], [0.119, 1.652, 5.758], [10.631, 9.418, 9.781], [8.563, 11.174, 2.486], [2.059, 7.322, 4.765], [10.515, 6.554, 7.443], [10.644, 10.064, 1.174], [4.013, 10.776, 3.3], [7.265, 6.917, 3.506], [1.167, 5.656, 11.186], [9.439, 4.33, 5.206], [7.362, 2.255, 9.777], [2.436, 4.619, 4.048], [6.624, 3.548, 0.462], [5.867, 11.215, 7.399], [8.597, 4.794, 8.078], [2.077, 1.777, 4.077], [6.364, 10.597, 3.977], [5.574, 3.742, 8.304], [5.71, 11.045, 10.479], [10.362, 6.383, 3.414], [4.564, 5.791, 5.087], [7.003, 1.53, 4.377], [0.153, 3.201, 0.167], [10.098, 5.011, 1.197], [11.171, 1.092, 2.39], [4.3, 1.18, 5.061], [8.98, 2.207, 1.237], [10.421, 1.613, 8.508], [10.869, 10.913, 7.363], [6.68, 4.135, 5.656], [8.305, 2.325, 6.996], [3.954, 5.984, 7.841], [3.65, 9.793, 5.622], [6.129, 8.686, 6.12], [8.374, 10.781, 8.799], [8.638, 8.067, 8.411], [6.32, 0.76, 1.407], [8.992, 4.087, 10.7], [1.477, 2.415, 8.2], [8.133, 4.228, 3.038], [1.162, 7.414, 8.795], [6.477, 6.299, 7.448], [2.309, 0.169, 6.654], [3.839, 1.223, 1.644], [7.543, 6.004, 0.966], [3.889, 7.238, 10.797], [6.132, 8.448, 1.097], [10.25, 10.583, 4.419], [4.603, 5.806, 1.911], [8.172, 10.257, 6.119], [8.601, 6.922, 5.601], [2.301, 1.719, 10.823], [11.075, 3.923, 9.289], [1.227, 10.836, 4.081], [5.026, 2.057, 10.683], [8.328, 11.299, 11.383], [2.615, 3.903, 1.329], [10.564, 0.729, 10.844], [9.464, 1.533, 4.509], [6.264, 5.746, 10.096], [10.303, 6.67, 10.344], [4.108, 4.316, 10.848], [0.815, 0.122, 9.225], [4.867, 2.971, 3.32], [2.247, 6.848, 2.074], [4.648, 7.91, 3.466]], "Ta": [[3.456, 3.032, 4.493], [7.04, 9.897, 7.598], [3.514, 2.535, 0.387], [5.909, 3.892, 10.195], [2.899, 11.376, 4.791], [8.122, 2.905, 5.288], [6.217, 6.816, 1.946], [3.222, 6.444, 3.734], [8.456, 6.515, 7.39], [10.96, 4.873, 11.013], [8.791, 5.799, 4.053], [10.215, 11.144, 9.136], [5.227, 4.984, 6.672], [8.383, 3.944, 1.093], [5.185, 9.273, 4.675], [10.933, 7.693, 8.919], [9.805, 0.156, 1.168], [6.757, 0.831, 11.123], [11.23, 0.596, 4.206], [0.721, 0.85, 7.396]]}}, "run_times": ["melt and quench on the learned potential PET-MAD-S 1.6 (with VASP's single points, to correct its pressure), 6 runs (100 to 103 atoms): 8,567 to 13,854 s each on 4 vCPUs (AMD EPYC).", "r²SCAN+rVV10 relaxation in VASP, 6 runs (100 to 103 atoms): 1,043 to 2,296 s each on 16 vCPUs (AMD EPYC, Intel Xeon).", "r²SCAN response to a field in VASP, 4 runs (100 to 103 atoms): 2,799 to 5,391 s each on 16 vCPUs (AMD EPYC).", "r²SCAN+rVV10 force constants in VASP, 4 runs (100 to 103 atoms): 835 to 1,564 s each on 16 vCPUs (AMD EPYC).", "r²SCAN+rVV10 elastic constants in VASP, 4 runs (100 to 103 atoms): 1,218 to 2,255 s each on 16 vCPUs (AMD EPYC).", "HSE06 levels in VASP, 4 runs (100 to 103 atoms): 410 to 593 s each on 16 vCPUs (AMD EPYC, Intel Xeon).", "r²SCAN optical spectrum in VASP, 4 runs (100 to 103 atoms): 755 to 1,106 s each on 16 vCPUs (AMD EPYC).", "r²SCAN response to a field in VASP (again, by damped steps, as the Born charges had missed their sum rule) (103 atoms): 8,530 s on 16 vCPUs (AMD EPYC).", "r²SCAN+rVV10 elastic constants in VASP, with no result, 2 runs: 1,332 to 1,913 s each on 16 vCPUs (AMD EPYC, Intel Xeon)."]}